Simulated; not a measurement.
{"formula": "Mg2AlVO6", "space_group": "R3", "property": "Pockels effect", "method": {"name": "r²SCAN perturbation theory for χ⁽²⁾, the Raman tensors, the Born charges and the vibrations at Γ, in a clamped cell at 0 K and at low optical frequency", "program": "The DFT code, with our own scripts for combining those by Veithen, Gonze and Ghosez's formula", "known_error": "In our tests on ten bulk crystals with gaps over 1.5 eV in r²SCAN, a main entry was typically 16% from the measured one and 0.6 to 1.3 times it, but three or four times off against films of AlN and GaN, and other entries were rougher."}, "notes": ["r is in Voigt's notation, with x along a and z along c. Symmetry gives the entries that aren't listed, and all change sign in the inverted crystal.", "Each largest value is over all polarisations of the light and directions of the field. The field's sense, which isn't given, is the one that makes r positive, and its parts' signs follow that.", "A field E changes the refractive index n by −n³rE/2.", "The remaining notes are on the crystal's structure and ground state.", "In our tests on thirteen oxides of pentavalent V, the gap in r²SCAN was from 13% narrower than the measured one to 30% wider, and more often wider."], "structure": {"cell": {"a": 4.979, "c": 13.22}, "sites": [["Mg", "3a", 0, 0, 0], ["Mg", "3a", 0, 0, 0.4904], ["Al", "3a", 0, 0, 0.7127], ["V", "3a", 0, 0, 0.2098], ["O", "9b", 0.0509, 0.7027, 0.7738], ["O", "9b", 0.0534, 0.3372, 0.2735]], "relaxed_in": "r²SCAN", "starting_structure": "a calculated one from the Alexandria database"}, "values": {"largest_r_pm_per_V": 14.7, "largest_n3r_pm_per_V": 159, "largest_n3r_over_the_permittivity_along_the_field_pm_per_V": 7.17, "of_the_largest_r": {"light_polarised": "at θ = 46° from z and φ = −21° from x", "field": "at θ = 31° from z and φ = −11° from x", "electrons_part_pm_per_V": -0.12, "ions_part_pm_per_V": 14.8, "clamped_permittivity_along_the_field": 22.6, "vibrations_that_give_most": [{"frequency_cm-1": 267, "part_pm_per_V": 10.1, "kinetic_energy": "52% on O, 26% on Al and 14% on V"}]}, "of_the_largest_n3r_over_the_permittivity": {"light_polarised": "at θ = 48° from z and φ = −22° from x", "field": "at θ = 43° from z and φ = −12° from x", "refractive_index": 2.212, "r_pm_per_V": 14.4, "electrons_part_pm_per_V": 0.34, "ions_part_pm_per_V": 14.1, "clamped_permittivity_along_the_field": 21.7, "vibrations_that_give_most": [{"frequency_cm-1": 267, "part_pm_per_V": 8.52, "kinetic_energy": "52% on O, 26% on Al and 14% on V"}]}, "r_pm_per_V": {"r33": 13.2, "r13": 12.0, "r51": 6.22, "r22": 2.03, "r11": 1.48, "r41": -1.09}, "electrons_parts_pm_per_V": {"r33": -3.01, "r13": 0.91, "r51": 0.91, "r22": 0.99, "r11": 0.23, "r41": 0.0}, "ions_parts_pm_per_V": {"r33": 16.3, "r13": 11.1, "r51": 5.3, "r22": 1.03, "r11": 1.25, "r41": -1.09}, "refractive_indices_for_light_polarised": {"across c": 2.214, "along c": 2.209}}, "ground_state": {"method": "r²SCAN", "program": "dft", "energy_above_hull_meV_per_atom": 113, "magnetic_order": "none"}, "notes_on_the_results": {"notes": ["The electrons' response keeps r²SCAN's own gap, which is about 2.3 eV on its k-mesh, though a mesh can miss the band edges. The cell is clamped, as above its acoustic resonances, so the part that a piezoelectric strain adds is left out.", "The product n³r is largest for about the same light and field as r."]}, "run_times": {"this_property": ["r²SCAN DFPT Raman tensors and χ⁽²⁾ with their ground state (10 atoms, 5×5×5 k-mesh, further k-points of its own for the field's response): 42 s on 16 vCPUs (Intel Xeon).", "r²SCAN DFPT Γ-point phonons, permittivity and Born charges with their ground state (10 atoms, 196 k-points, further k-points of its own for the field's response): 24 s on 16 vCPUs (Intel Xeon).", "Together these used 18 vCPU-minutes."]}}